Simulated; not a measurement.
{"material": "amorphous Ge₂₉Sb₇Te₆₄", "nominal_atomic_percent": {"Ge": 29.0, "Sb": 7.0, "Te": 64.0}, "how_its_cells_were_made": "A learned potential (a NEP) cooled 6 melts of about 100 atoms (starting temperature 1200 K) at 0.7 to 6.3 K/ps, under 0.3 GPa, and another, PET-MAD, annealed them. VASP, in r²SCAN+rVV10 without spin, then relaxed each glass's atoms and volume at 0 K. The melts were cooled under a load, which was chosen to bring six trial glasses near their measured densities. So fast a quench leaves more disorder than a real glass has, and the composition may really crystallise or unmix.", "remarks": ["Some of these results are doubtful; see the notes after them."], "cells": 5, "density": {"method": "The volume that VASP's r²SCAN+rVV10 gave after the learned potential's quench.", "known_error": "It was about 4% under the measured density in 32 chalcogenide glasses and films.", "g_per_cm3": 5.47}, "thermal_conductivity": {"method": "Calculated by the harmonic theory of Allen and Feldman, in r²SCAN+rVV10 without spin, by our plane-wave PAW DFT code. That relaxed each cell's atoms again at its volume, to 0.003 eV/Å, and found its force constants by perturbation theory, at 300 eV and Γ. They were interpolated to 4×4×4 wavevectors, with the long-ranged forces of the Born charges. Those forces are left out in cells 2, 3 and 4, and the levels there are smeared by 0.05 eV. A mode's diffusivity sums its couplings to the others by the heat flux, and we gave that sum's delta function a Gaussian's standard deviation of 0.28 to 0.3 meV, which is four spacings of the lower half of the modes. The modes have Bose–Einstein statistics, and the structure is frozen at every temperature. Anharmonicity, the long free paths of sound waves, any electrons' heat and a film's interfaces are left out.", "known_error": "It usually reads low, and it failed its check on changes. For about 35 chalcogenide glasses and films at room temperature, it gave a median of about 0.75 of the measured value, and 0.6 to 1.15 for eight in ten. Most bulk selenides read about 0.7, as did Ge₂Sb₂Te₅, the best-measured film, while one laboratory's films and two Te-rich glasses mostly read high. It followed the changes among bulk Ge–Ga–Se glasses, but among like tellurides it did worse than assuming none. Other temperatures are unchecked, and many such glasses soften or crystallise below 600 K.", "numerical_tests": "In tests on about ten chalcogenide cells, another k-point moved the value at 300 K by up to 4%, and the recommended 500 eV by about 1% at most. Leaving out the Born charges' forces lowered it by 2 to 6%. VASP's force constants, with our own sum, gave 7% more in one cell. Twice the atoms moved GeSe₂'s by −1 ± 3%.", "cautions": ["Some of these results are doubtful; see the notes after them."], "at_300_k_w_per_m_k": 0.139, "its_standard_error_over_the_cells": 0.005, "by_cell_at_300_k_w_per_m_k": {"1": 0.131, "2": 0.154, "3": 0.134, "4": 0.145, "5": 0.133}, "thermal_diffusivity_at_300_k_mm2_per_s": 0.117, "by_temperature_w_per_m_k": {"100 K": 0.131, "150 K": 0.136, "200 K": 0.138, "250 K": 0.139, "300 K": 0.139, "400 K": 0.14, "500 K": 0.14, "600 K": 0.14}, "notes_on_the_results": {"cautions": ["In cells 1 and 2, some interpolated modes away from Γ are imaginary, and are left out.", "Cell 2: Its response to a field was very uneven, or off by over 10% by the program's estimate, so it was run again without the field."]}}, "minimum_thermal_conductivity": {"method": "Cahill and Pohl's formula, for comparison, with the speeds of sound from Voigt's averages of VASP's r²SCAN+rVV10 elastic constants. For those a learned potential proposed how the ions follow a strain.", "known_error": "It reads high. For about 35 chalcogenides, the value at 300 K was a median 1.3 times the measured one, and 1.1 to 2.1 for eight in ten. Such cells' Young's moduli average about 14% under the measured ones, so the speeds are probably a little low.", "longitudinal_and_transverse_speeds_km_per_s": [2.27, 1.22], "at_300_k_w_per_m_k": 0.25, "at_high_temperature_w_per_m_k": 0.25}, "thermodynamics": {"method": "Our harmonic sums over the same r²SCAN+rVV10 modes of our DFT code, at constant volume.", "known_error": "They weren't checked against measurements. They leave out anharmonicity, expansion, the glass transition and the configurational entropy.", "heat_capacity_j_per_g_k": {"100 K": 0.18, "150 K": 0.201, "200 K": 0.211, "250 K": 0.215, "300 K": 0.218, "400 K": 0.221, "500 K": 0.222, "600 K": 0.223}, "vibrational_entropy_at_300_k_j_per_k_and_mole_of_atoms": 47.5, "zero_point_energy_mev_per_atom": 19.7}, "vibrations": {"method": "Our sums over the same harmonic r²SCAN+rVV10 modes and Allen–Feldman diffusivities of our DFT code, with the cells pooled. A participation ratio is 1 where all atoms share a mode's energy equally.", "known_error": "They weren't checked against measurements. In four cells of various glasses, VASP's wavenumbers agreed within about 5 cm⁻¹ (root mean square). So small a cell describes the lowest band poorly, and overstates a localised mode's participation ratio.", "columns": ["per cent of the modes", "their mean diffusivity in mm²/s", "per cent of the conductivity at 300 K", "their mean participation ratio at Γ", "per cent of the infrared intensity at Γ, by the Born charges of cells 1 and 5"], "by_wavenumber_per_cm": {"0 to 20": [2.9, 0.517, 13.0, 0.38, 1.1], "20 to 40": [11.7, 0.266, 27.3, 0.46, 4.4], "40 to 60": [15.6, 0.186, 25.5, 0.47, 6.1], "60 to 80": [15.5, 0.135, 18.2, 0.46, 9.8], "80 to 100": [10.5, 0.077, 7.1, 0.31, 11.5], "100 to 120": [5.8, 0.046, 2.3, 0.18, 13.9], "120 to 140": [8.1, 0.041, 2.9, 0.2, 12.9], "140 to 160": [6.5, 0.028, 1.5, 0.14, 8.5], "160 to 180": [6.4, 0.013, 0.7, 0.08, 8.3], "180 to 200": [4.2, 0.011, 0.4, 0.06, 5.7], "200 to 220": [6.2, 0.014, 0.7, 0.07, 9.6], "220 to 240": [5.1, 0.01, 0.4, 0.05, 6.2], "240 to 260": [1.3, 0.004, 0.0, 0.04, 1.9], "260 to 280": [0.3, 0.0, 0.0, 0.02, 0.0], "280 to 300": [0.1, 0.0, 0.0, 0.02, 0.0]}}, "notes_on_the_results": {"remarks": ["3 of the 6 melts showed Bragg peaks at first, and ended amorphous only when cooled again, faster.", "1 of the 6 melts ended with crystallites or stacked layers, and is left out."]}, "run_times": ["r²SCAN+rVV10 relaxation, perturbation theory with a field and Allen–Feldman sums in our DFT code, 3 runs (98 to 102 atoms): 1,133 to 4,013 s each on 16 vCPUs (AMD EPYC).", "r²SCAN+rVV10 relaxation, perturbation theory and Allen–Feldman sums in our DFT code, 3 runs (98 to 102 atoms): 1,025 to 2,949 s each on 16 vCPUs (AMD EPYC)."]}